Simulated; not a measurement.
{"formula": "CuIrTeO6", "space_group": "C2/c", "property": "magnetic ground state among collinear orders", "method": {"name": "r²SCAN+U (U = 3 eV on Cu)", "program": "dft", "known_error": "It can choose the wrong order, or give one to a crystal that really has none, and on three antiferromagnets of divalent Cu in our tests, r²SCAN with a U made the strongest coupling 1.3 to 1.9 times the measured one. Its competing phases and elements may have used one too. Put on one zero, their energies agreed within 0.13 meV per atom in nine of ten, but about one magnetic run in fifty ended in another state."}, "notes": ["The moments are spins alone, and a site's is that within a sphere whose radius is about 0.4 of its atom's shortest bond. That holds only a third to three quarters of a 4d or 5d ion's spin.", "A label such as O1 counts that element's sites, in the structure's order.", "The values with spin–orbit coupling rest on a further run, with no atom moved and the spins started along c. All the others leave it out.", "The magnetic orders were compared without spin–orbit coupling, which is strong on Ir, and can change which is lowest.", "With a U, an order of the d orbitals can distort a crystal far more than it really does."], "caution": "Some of these results are doubtful; see the notes after them.", "structure": {"cell": {"a": 5.285, "b": 8.73, "c": 8.865, "beta": 95.22}, "sites": [["Cu", "4a", 0, 0, 0], ["Ir", "4e", 0, 0.3273, 0.25], ["Te", "4e", 0, 0.6638, 0.25], ["O", "8f", 0.133, 0.4972, 0.1352], ["O", "8f", 0.1599, 0.1794, 0.6319], ["O", "8f", 0.1659, 0.1685, 0.1295]], "relaxed_in": "r²SCAN+U (U = 3 eV on Cu)", "starting_structure": "a calculated one from the Alexandria database"}, "values": {"magnetic_order": "ferromagnetic", "kind_of_order_is_decided_in_this_method": false, "net_moment_μB_per_formula_unit": 2.0, "magnetisation_T": 0.23, "site_moments_μB": {"Cu": 0.69, "Ir": 0.48, "O1": 0.09, "O3": 0.12, "O2": 0.09}, "spin_polarisation_at_fermi_level_percent": -100, "whole_band_gap_of_the_insulating_spin_eV": 1.78, "with_spin_orbit": {"sizes_of_spin_moments_μB": {"Cu": 0.69, "Ir": 0.37}, "net_spin_moment_μB_per_formula_unit": 1.74}, "without_it_on_the_same_k_points": {"sizes_of_spin_moments_μB": {"Cu": 0.69, "Ir": 0.48}, "net_spin_moment_μB_per_formula_unit": 2.0}, "list_of_orders": [{"order": "parallel spins", "energy_meV_per_magnetic_atom": 0}, {"order": "spins opposed in half of the Cu–Ir pairs at 3.56 Å, half at 3.77 Å and none of the Ir–Ir pairs at 5.16 Å", "energy_meV_per_magnetic_atom": 4.7}, {"order": "spins opposed in half of the Cu–Ir pairs at 3.56 Å, half at 3.77 Å and all of the Ir–Ir pairs at 5.16 Å", "energy_meV_per_magnetic_atom": 7.0}, {"order": "Cu opposed to Ir (spins opposed in all of the Cu–Ir pairs at 3.56 Å, all at 3.77 Å and none of the Ir–Ir pairs at 5.16 Å)", "energy_meV_per_magnetic_atom": 14.4}]}, "ground_state": {"method": "r²SCAN+U", "program": "dft", "energy_above_hull_meV_per_atom": 96}, "notes_on_the_results": {"notes": ["By their coarse meshes of k-points, the list's energies can be several meV off.", "The polarisation is averaged over about 0.1 eV, and is negative since it favours the minority spin.", "The crystal's relaxation began in space group P-31c with 18 atoms in the primitive cell, and didn't keep that symmetry.", "The magnetic order is undecided, since the lowest states are too close to rank with confidence. One of them has a net moment of 1.0 μB per formula unit, and the values are for another.", "This is the lowest state found from 13 collinear starts. The list's distances and energies, per Cu or Ir atom, are from rougher runs with fewer k-points, on the structure to which parallel spins first relaxed. With the two compared states relaxed and with the full k-points, the best other state lies 2.3 meV per Cu or Ir atom higher. The list leaves out further states, from +14.4 up.", "Parallel spins gain 5.3 meV per Cu or Ir atom by a distortion that changes the crystal's symmetry, to which an opposed order led, and the comparison allows for that.", "The electrons with a U may settle in several states, and this is the lowest that a search found in this cell. The orbitals with a U have less symmetry than the starting structure, and the atoms were free to follow. A run that starts from free atoms' orbitals, with high parallel spins, ends instead in another metallic state. That lies 8 meV per atom above the lowest state that a search of the orbitals finds, with both on a starting guess that a learned potential had relaxed and DFT hadn't.", "It is a half-metal, with its gap in the majority spin.", "The crystal comes out as a metal with its U, which suits insulators: a U favours moments, and an order of charges or orbitals that would open a gap can be missed.", "Spin–orbit coupling takes the ground state's density of states at the Fermi level from 0.30 to 0.37 per eV per atom."]}}